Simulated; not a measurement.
{"formula": "MnB4", "space_group": "Pnnm", "property": "the elastic constants, and the bulk, shear and Young's moduli, in a hybrid", "method": {"name": "small strains in a hybrid, starting from the crystal as relaxed in PBE0", "program": "dft", "run_in": "PBE0", "in_general": "The crystal is strained slightly along each independent direction, in the hybrid that relaxed it and its own magnetic order. Each cell's atoms are relaxed on a coarse k-mesh, and r²SCAN's change of stress on a fine one corrects for that, except in a magnetic or correlated insulator, or where a strain nearly closes r²SCAN's gap. The moduli are Hill's means at 0 K. The DFT code relaxes the crystal and each strained cell's atoms, and gives the stresses. Our own scripts combine them and fit the constants.", "caveats": ["The DFT code strained the relaxed crystal in PBE0. Its largest moment is 0.85 μB. Its stresses are corrected for a coarse k-mesh by runs of r²SCAN.", "Those differ slightly, which adds to the error of any difference between the runs, and can by itself fail a check."]}, "caution": "Some of these results are doubtful; see the notes after them.", "values": {"bulk_modulus_in_GPa": 292, "shear_modulus_in_GPa": 281, "Young's_modulus_in_GPa": 639}, "structure": {"cell": {"a": 4.553, "b": 5.329, "c": 2.923}, "sites": [["Mn", "2a", 0, 0, 0], ["B", "4g", 0.1652, 0.3731, 0], ["B", "4g", 0.2376, 0.6859, 0]], "relaxed_in": "PBE0", "starting_structure": "a calculated one from the Materials Project"}, "notes_on_the_results": {"notes": ["The DFT code strained the relaxed crystal in PBE0. Its largest moment is 0.85 μB. Its stresses are corrected for a coarse k-mesh by runs of r²SCAN. r²SCAN has next to no gap there, so a second coarse mesh checks that correction. With unscreened exchange a metal's shear constants may be further off. HSE06 is poor for d metals. In a magnetic alloy or element, PBE0 has several states of the d orbitals, and one of lower symmetry may lie below this one. In our tests in HSE06 one did in four of eight such metals, by 0.04 to 0.21 eV per atom.", "Elastic constants in GPa (atoms relaxed under strains of about 2%, x along a and y in the plane of a and b, averaged over magnetic domains): C₁₁ = 590, C₁₂ = 81.6, C₁₃ = 111, C₂₂ = 969, C₂₃ = 89.6, C₃₃ = 567, C₄₄ = 266, C₅₅ = 275, C₆₆ = 274.", "A polycrystal, by Hill's mean: bulk modulus 292 GPa, shear modulus 281 GPa, Young's modulus 639 GPa, Poisson's ratio 0.14.", "With 144 k-points on the coarse mesh in place of 96, the bulk and shear moduli are 293 and 282 GPa, and single strains' stiffnesses move by up to 1%.", "Held at PBE0's lattice and not its own, and with its atoms relaxed, r²SCAN gives a bulk modulus of 298 GPa and a shear modulus of 272 GPa."], "on_the_method": {"caveats": ["With 144 k-points on the coarse mesh in place of 96, the bulk and shear moduli are 293 and 282 GPa, and single strains' stiffnesses move by up to 1%.", "r²SCAN has next to no gap there, so a second coarse mesh checks that correction. With unscreened exchange a metal's shear constants may be further off. HSE06 is poor for d metals. In a magnetic alloy or element, PBE0 has several states of the d orbitals, and one of lower symmetry may lie below this one. In our tests in HSE06 one did in four of eight such metals, by 0.04 to 0.21 eV per atom."]}}, "run_times": {"this_calculation": ["r²SCAN relaxation in a fixed cell for the elastic constants, 9 runs (20 atoms, 11×11×11 k-mesh, spin-polarised): from 5.7 min to 14 min (both of those: 5 steps) on 16 vCPUs, summing to 82 min.", "PBE0 relaxation in a fixed cell for the elastic constants, 9 runs (20 atoms, 96 k-points, spin-polarised): from 11 min to 21 min (both of those: 5 steps) on 16 vCPUs, summing to 2.3 h.", "r²SCAN single point for the elastic constants, 17 runs (20 atoms, spin-polarised): from 6 s (96 k-points) to 27 s (144 k-points) on 16 vCPUs, summing to 3.3 min.", "r²SCAN single point for the elastic constants, 9 runs (20 atoms, 11×11×11 k-mesh, spin-polarised): 1.8 to 5.3 min each on 16 vCPUs, summing to 28 min.", "PBE0 single point for the elastic constants, 8 runs (20 atoms, 144 k-points, spin-polarised): 6.9 to 12 min each on 16 vCPUs, summing to 72 min.", "Together these used 86 vCPU-hours."]}}